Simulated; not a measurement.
{"formula": "AlBO3", "space_group": "R-3c", "property": "Seebeck coefficient against doping and temperature", "of": {"carriers": "holes"}, "method": {"name": "Boltzmann equation at a constant relaxation time, on HSE06's bands with spin–orbit coupling, as our own script fitted them to its levels and r²SCAN's", "program": "The DFT code and BoltzTraP2 26.3.1"}, "notes": ["BoltzTraP2 interpolated the bands from 191 k-points that symmetry leaves distinct, and misses further points near the edges by about 1 meV.", "Each mass is that of one parabolic band with as many holes and the same conductivity or Seebeck coefficient.", "The values without an axis are for grains of all orientations side by side.", "While one sign of carrier conducts, the coefficient depends on how the relaxation time changes with energy, and not on its length. The second set of values has scattering in proportion to the density of states, which in doped crystals missed measurements by more, nearly always falling short, and sometimes had the wrong sign.", "Doping only moves the Fermi level in the static crystal's bands, which is crude at 10²¹ per cm³. Phonon drag and polarons are left out, and whether the crystal can be so doped or so heated isn't calculated.", "The remaining notes are on the crystal's structure and ground state.", "The gap in r²SCAN is typically 20 to 30% too narrow, by our tests."], "caution": "Some of these results are doubtful; see the notes after them.", "structure": {"cell": {"a": 4.465, "c": 13.753}, "sites": [["Al", "6b", 0, 0, 0], ["B", "6a", 0, 0, 0.25], ["O", "18e", 0.3085, 0, 0.25]], "relaxed_in": "r²SCAN", "starting_structure": "a measured one from the Crystallography Open Database"}, "values": {"net_doping_per_cm3": [1e+18, 1e+19, 1e+20, 1e+21], "seebeck_coefficient_microvolt_per_K": {"300 K": [654, 456, 262, 100], "600 K": [756, 558, 361, 182], "900 K": [823, 625, 428, 239]}, "seebeck_coefficient_with_scattering_by_density_of_states_microvolt_per_K": {"300 K": [586, 389, 204, 57], "600 K": [682, 484, 289, 108], "900 K": [741, 542, 345, 157]}, "seebeck_coefficient_by_axis_microvolt_per_K": {"a": {"300 K": [652, 454, 260, 96], "600 K": [747, 549, 352, 170], "900 K": [809, 611, 414, 225]}, "c": {"300 K": [659, 461, 268, 111], "600 K": [778, 580, 384, 207], "900 K": [852, 654, 456, 268]}}, "conductivity_over_relaxation_time_1e18_per_ohm_m_s": {"300 K": [0.015, 0.15, 1.5, 15], "600 K": [0.014, 0.14, 1.4, 13], "900 K": [0.012, 0.12, 1.2, 11]}, "conductivity_over_relaxation_time_by_axis_1e18_per_ohm_m_s": {"a": {"300 K": [0.017, 0.17, 1.7, 16], "600 K": [0.015, 0.15, 1.5, 13], "900 K": [0.012, 0.12, 1.2, 11]}, "c": {"300 K": [0.012, 0.12, 1.2, 12], "600 K": [0.012, 0.12, 1.2, 12], "900 K": [0.011, 0.11, 1.1, 11]}}, "fermi_level_below_the_valence_band_top_eV": {"300 K": [-0.12, -0.06, 0.0, 0.1], "600 K": [-0.32, -0.2, -0.07, 0.07], "900 K": [-0.54, -0.36, -0.18, 0.02]}, "conductivity_mass_in_electron_masses": {"300 K": [1.8, 1.8, 1.8, 1.9], "600 K": [2.0, 2.0, 2.0, 2.2], "900 K": [2.4, 2.4, 2.4, 2.6]}, "seebeck_mass_in_electron_masses": {"300 K": [3.5, 3.5, 3.5, 3.6], "600 K": [3.8, 3.8, 3.8, 4.1], "900 K": [4.3, 4.3, 4.3, 4.5]}, "highest_power_factor_over_relaxation_time_1e10_W_per_m_K2_s": {"300 K": 15, "600 K": 43, "900 K": 63}, "doping_at_that_power_factor_per_cm3": {"300 K": 6e+20, "600 K": 1e+21, "900 K": 1e+21}, "seebeck_coefficient_at_that_power_factor_microvolt_per_K": {"300 K": 128, "600 K": 182, "900 K": 239}, "gap_of_these_bands_eV": 7.93}, "ground_state": {"method": "r²SCAN", "program": "dft", "energy_above_hull_meV_per_atom": 2, "magnetic_order": "none"}, "notes_on_the_results": {"notes": ["The bands are r²SCAN's, corrected by a fit to HSE06's own levels at 61 k-points. Near the edges the fit misses a point that is left out of it by about 1 meV, on average.", "The bands have a gap of 7.93 eV, against a gap of 6.86 eV in r²SCAN with spin–orbit coupling.", "Within 0.3 eV of their top, the valence bands have maxima at Γ (one valley, shared by 2 bands) and at a point near k = (0.3, 0.29, 0.01) (6 valleys, 0.26 eV lower). Here k is in the reciprocal axes of the conventional cell. Valleys with a barrier of under 15 meV between them count as one.", "The highest power factor is sought among the dopings of 10¹⁷ to 10²¹ per cm³ that give the coefficient the carriers' own sign, and leave the Fermi level within 0.5 eV of the gap. At 600 and 900 K it is still rising at one of those limits."], "on_the_method": {"known_error": "In our only tests with gaps over 1 eV in r²SCAN, on three oxides and TiCoSb, whose gaps reach 2.2 eV, it fell short of all 14 measured coefficients, typically by a third."}}, "run_times": {"this_property": ["r²SCAN+SOC single point with band energies, 2 runs (10 atoms, 100 k-points): 9 s (bands at 72 k-points) and 9 s (bands at 130 k-points) on 16 vCPUs (AMD EPYC).", "r²SCAN+SOC single point with band energies, 3 runs (10 atoms, 100 k-points): from 10 s (bands at 4 k-points) to 19 s (bands at 16 k-points) on 4 vCPUs, summing to 43 s.", "Gaussian-process model of a hybrid's correction to the bands, 3 runs: 1 to 2 s each on 4 vCPUs (AMD EPYC), summing to 4 s.", "HSE06+SOC single point with band energies, 2 runs (10 atoms, 108 k-points, light settings): 39 s (bands at 25 k-points) and 49 s (bands at 20 k-points) on 16 vCPUs (AMD EPYC).", "BoltzTraP2, band interpolation and Boltzmann transport (10 atoms, 7 bands, 191 irreducible k-points): 5 s on 4 vCPUs (AMD EPYC).", "BoltzTraP2, band interpolation and search for valleys (10 atoms, 7 bands, 191 irreducible k-points): 3 s on 4 vCPUs (AMD EPYC).", "Together these used 32 vCPU-minutes."]}}